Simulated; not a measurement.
{"formula": "Cs3Cd(NO3)I4", "space_group": "Pnma", "property": "relaxed structure and formation energy", "method": {"name": "r²SCAN+rVV10", "program": "dft"}, "notes": ["A learned potential took the relaxation's first steps, and DFT finished it. No distortion of lower symmetry was looked for, except any that an order of spins or orbitals brings, so the crystal may be unstable against one.", "The values with spin–orbit coupling rest on a further run, with no atom moved. All the others leave it out.", "The hull is built from a list of measured and predicted phases of these elements, in the same method. Most of those were relaxed by a learned potential and then loosely by DFT, which in a few left the potential's cell as it was.", "A label such as Cs1 counts that element's sites, in the structure's order.", "Our list of phases has no other structure of this formula, so none was compared.", "The gap in r²SCAN+rVV10 is typically 20 to 30% too narrow, by our tests.", "With spin–orbit coupling a gap in r²SCAN+rVV10 is usually too narrow, so it needn't be nearer the real one than the gap without."], "caution": "Some of these results are doubtful; see the notes after them.", "structure": {"cell": {"a": 10.009, "b": 11.747, "c": 14.175}, "sites": [["Cs", "4c", 0.0605, 0.25, 0.0569], ["Cs", "8d", 0.0949, 0.0113, 0.3185], ["Cd", "4c", 0.1744, 0.25, 0.598], ["N", "4c", 0.3135, 0.25, 0.2715], ["I", "4c", 0.1185, 0.25, 0.7902], ["I", "4c", 0.4434, 0.25, 0.0135], ["I", "8d", 0.1971, 0.5476, 0.0535], ["O", "4c", 0.1931, 0.25, 0.2463], ["O", "8d", 0.1274, 0.6573, 0.7849]], "relaxed_in": "r²SCAN+rVV10", "before_relaxation": {"source": "a calculated one from the Materials Cloud three-dimensional crystals database, as copied in the data set Massive Atomic Diversity", "space_group": "Pnma", "cell": {"a": 10.069, "b": 11.646, "c": 14.224}, "sites": [["Cs", "4c", 0.0643, 0.25, 0.057], ["Cs", "8d", 0.1026, 0.0116, 0.318], ["Cd", "4c", 0.1738, 0.25, 0.5987], ["N", "4c", 0.319, 0.25, 0.2719], ["I", "4c", 0.114, 0.25, 0.7883], ["I", "4c", 0.4442, 0.25, 0.0105], ["I", "8d", 0.1931, 0.5502, 0.0524], ["O", "4c", 0.1995, 0.25, 0.2452], ["O", "8d", 0.1224, 0.6562, 0.7861]]}}, "values": {"formation_energy_eV_per_atom": -1.269, "energy_above_hull_meV_per_atom": 0, "cohesive_energy_eV_per_atom": 3.17, "band_gap_eV": 3.61, "gap_is_direct": false, "least_direct_gap_eV": 3.63, "density_g_per_cm3": 4.31, "volume_Å3_per_atom": 34.72, "magnetic_order": "none", "formation_energy_with_spin_orbit_eV_per_atom": -1.261, "band_gap_with_spin_orbit_eV": 3.35, "least_direct_gap_with_spin_orbit_eV": 3.36, "dimensions_of_bonding": 3, "is_polar": false, "nearest_neighbours_Å": {"N–O": 1.25, "Cd–I": 2.78, "Cs–O": 2.99}, "neighbours": {"Cs1": "3 O (1 at 2.99 and 2 at 3.12 Å) and 6 I at 3.75 to 3.88 Å", "Cs2": "3 O (1 at 3.14, 1 at 3.17 and 1 at 3.30 Å), 7 I at 3.95 to 4.43 Å and 1 Cd at 4.25 Å", "Cd": "4 I (3 at 2.78 and 1 at 2.80 Å) [CdI₄ tetrahedron, angles 105 to 118°]", "N": "3 O (2 at 1.25 and 1 at 1.26 Å)", "I1 and I2": "1 Cd at 2.78 to 2.80 Å and 5 Cs at 3.82 to 4.22 Å", "I3": "1 Cd at 2.78 Å and 5 Cs (4 at 3.75 to 3.95 and 1 at 4.43 Å)", "O1 and O2": "1 N at 1.25 to 1.26 Å and 3 Cs at 2.99 to 3.30 Å"}, "shortest_distances_of_other_pairs_Å": {"Cs–N": 3.47}, "lowest_mixture_of_other_formulas": [{"formula": "Cs2CdI4", "space_group": "P2_1/m", "share_of_atoms": 0.583, "formation_energy_eV_per_atom": -1.352, "structure_is_from": "the Materials Project"}, {"formula": "CsNO3", "space_group": "P3_1", "share_of_atoms": 0.417, "formation_energy_eV_per_atom": -1.139}], "energy_above_that_mixture_meV_per_atom": -6}, "notes_on_the_results": {"notes": ["The formation energy is relative to bcc Cs, hcp Cd, N₂ molecules, solid I₂ and O₂ molecules.", "No moments survive from a start with parallel spins.", "The band gap is indirect, from Γ to the zone-boundary point k = (0, 0, 0.5). At their nearest, the two edges' k-points lie 0.22 Å⁻¹ apart. The least direct gap lies at Γ. Here k is in the reciprocal axes of the conventional cell.", "Its band edges weren't searched for again with spin–orbit coupling, so its gap with that may be too wide."], "on_the_method": {"known_error": "On compounds with a large volume per atom in our tests, it missed measured formation enthalpies by 0.06 eV per atom and volumes by 1.7% on average. Its competing phases and elements may have used any of our builds. Put on one zero, their energies agreed within 0.13 meV per atom in nine of ten, but about one magnetic run in fifty ended in another state."}}, "run_times": {"relaxation_and_ground_state": ["The learned potential PET-MAD, first guess at the structure, which DFT may not use (48 atoms): 20 s on 4 vCPUs (AMD EPYC).", "r²SCAN+rVV10 single point, 2 runs (48 atoms): 29 s (8 k-points, spin-polarised) and 1.8 min (24 k-points) on 16 vCPUs.", "r²SCAN+rVV10 single point (48 atoms, 4 k-points): 26 s on 4 vCPUs (AMD EPYC).", "r²SCAN+rVV10 relaxation (48 atoms, 8 k-points, 7 steps): 98 s on 16 vCPUs (Intel Xeon).", "r²SCAN+rVV10 single point with band energies, 3 runs (48 atoms, 8 k-points): from 23 s (bands at 9 k-points) to 57 s (bands at 42 k-points) on 16 vCPUs, summing to 2.1 min.", "r²SCAN+rVV10+SOC single point with band energies, 2 runs (48 atoms, 4 k-points, bands at 11 k-points): 92 s to 3.2 min each on 16 vCPUs.", "Together these used 2.9 vCPU-hours."]}}